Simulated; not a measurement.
{"material": "amorphous Ta₄₂Hf₃₉Al₁₉ oxide", "nominal_atomic_percent": {"Al": 6.1, "Hf": 12.52, "O": 67.9, "Ta": 13.48}, "how_its_cells_were_made": "The learned potential PET-MAD-S 1.6 cooled 6 melts of about 102 atoms (starting temperature 4300 to 4500 K) at 95 to 99 K/ps, with its pressure corrected to DFT's, to 45% of their starting temperature, and then to 300 K in a few ps. VASP, in r²SCAN+rVV10 without spin, then relaxed each glass's atoms and volume at 0 K. Springs kept the hot anions from pairing. So fast a quench leaves more disorder than a real glass has, and the composition may really crystallise or unmix.", "cell": "Number 6 of 6. One cell's values scatter about the glass's.", "atoms_in_the_cell": {"Al": 6, "Hf": 13, "O": 70, "Ta": 14}, "structure": {"method": "A learned potential's quench, last relaxed in r²SCAN+rVV10 by our DFT code.", "cubic_cell_side_angstrom": 11.0, "positions_angstrom": {"Al": [[8.91, 8.13, 0.33], [2.39, 10.41, 5.05], [4.74, 3.76, 9.4], [1.23, 2.22, 3.72], [7.66, 3.27, 9.99], [6.56, 2.67, 5.15]], "Hf": [[5.16, 0.43, 6.34], [8.51, 2.29, 7.38], [8.53, 5.38, 1.47], [0.47, 7.04, 5.09], [6.67, 6.54, 9.3], [8.74, 8.99, 3.23], [9.29, 3.96, 4.48], [7.1, 10.67, 9.55], [7.93, 1.71, 1.89], [0.17, 3.77, 9.05], [2.26, 8.83, 7.55], [10.45, 10.15, 5.83], [3.65, 3.69, 4.35]], "O": [[6.44, 4.39, 9.33], [1.73, 3.84, 3.01], [3.46, 9.08, 4.05], [8.85, 9.4, 6.86], [10.21, 3.47, 6.97], [1.17, 1.51, 2.08], [0.71, 3.26, 10.95], [0.53, 10.74, 10.91], [5.0, 6.61, 10.36], [7.83, 3.48, 0.73], [10.53, 5.69, 0.6], [3.93, 4.89, 8.42], [5.36, 7.01, 4.66], [4.76, 2.24, 5.5], [4.38, 4.01, 0.1], [4.24, 2.15, 8.95], [0.46, 1.67, 8.56], [0.27, 9.63, 7.8], [7.47, 9.19, 0.12], [2.47, 10.58, 8.87], [4.04, 2.4, 2.69], [1.79, 10.09, 2.21], [1.29, 9.06, 5.51], [6.95, 8.67, 8.69], [2.21, 5.54, 0.78], [9.73, 1.28, 1.43], [9.98, 8.29, 4.69], [8.07, 6.5, 10.66], [5.69, 4.2, 4.59], [1.6, 3.68, 7.55], [7.89, 5.28, 3.49], [7.44, 8.58, 4.76], [7.02, 1.32, 6.34], [1.04, 5.56, 9.19], [5.5, 11.0, 8.32], [9.81, 0.95, 6.69], [4.51, 10.58, 2.08], [7.4, 1.76, 9.08], [6.24, 8.59, 2.61], [9.17, 10.83, 9.37], [6.23, 5.75, 1.59], [2.5, 0.75, 3.96], [9.17, 3.59, 9.18], [5.67, 9.16, 6.34], [1.93, 8.09, 9.44], [7.61, 2.47, 3.68], [1.66, 6.94, 3.53], [3.41, 10.35, 6.48], [4.18, 5.18, 2.86], [9.75, 9.45, 1.38], [3.88, 7.61, 1.57], [1.12, 7.92, 1.11], [10.24, 10.56, 3.67], [7.6, 10.72, 2.55], [5.16, 10.18, 10.59], [10.69, 2.43, 4.6], [7.89, 3.62, 5.96], [7.31, 6.55, 7.32], [2.05, 2.77, 5.26], [1.09, 6.94, 6.97], [3.17, 1.04, 0.2], [9.98, 4.12, 2.43], [3.54, 7.33, 7.4], [3.01, 5.18, 5.64], [10.4, 5.43, 4.98], [1.08, 0.45, 5.96], [6.8, 0.79, 0.45], [10.2, 8.0, 10.11], [5.57, 10.83, 4.47], [8.74, 7.36, 2.0]], "Ta": [[10.99, 10.91, 9.15], [10.95, 10.87, 1.78], [4.28, 5.69, 0.87], [0.76, 4.37, 1.4], [5.4, 8.99, 4.36], [6.19, 10.05, 1.33], [0.77, 7.09, 10.45], [3.17, 0.9, 2.11], [2.6, 5.64, 7.38], [3.95, 0.41, 9.61], [5.98, 5.69, 3.52], [0.64, 2.28, 6.47], [2.42, 8.25, 2.44], [7.35, 8.34, 6.79]]}}, "density": {"method": "The volume that VASP's r²SCAN+rVV10 gave after the learned potential's quench.", "known_error": "It was 4% from the measured density (root mean square) in 45 oxide glasses and dense films.", "g_per_cm3": 7.65}, "thermal_conductivity": {"method": "Calculated by the harmonic theory of Allen and Feldman, in r²SCAN+rVV10 without spin, by our plane-wave PAW DFT code. That relaxed the cell's atoms again at its volume, to 0.003 eV/Å, and found its force constants by perturbation theory, at 500 eV and Γ. They were interpolated to 4×4×4 wavevectors, with the long-ranged forces of the Born charges. A mode's diffusivity sums its couplings to the others by the heat flux, and we gave that sum's delta function a Gaussian's standard deviation of 1.1 meV, which is four spacings of the lower half of the modes. The modes have Bose–Einstein statistics, and the structure is frozen at every temperature. Anharmonicity, the long free paths of sound waves, any electrons' heat and a film's interfaces are left out.", "known_error": "It usually reads low, and it failed its check on films. For about 55 bulk oxide glasses at room temperature, it gave a median 0.8 of the measured value, and 0.65 to 1.1 for eight in ten. About a quarter of those were measured as diffusivities, which we multiplied by our own heat capacities. For 19 oxide and nitride films the median was 0.8 too, but that range was 0.5 to 1.6, and it predicted the changes between one laboratory's films no better than assuming none. In–Zn and In–Ga–Zn oxides read 0.45 to 0.75, and no oxide of Hf or Zr could be checked. Other temperatures are nearly unchecked, and the cold values can be much lower still, as Si₃N₄'s was at 100 K.", "at_300_k_w_per_m_k": 0.713, "along_x_y_and_z_at_300_k_w_per_m_k": [0.707, 0.667, 0.767], "by_temperature_w_per_m_k": {"100 K": 0.359, "150 K": 0.487, "200 K": 0.584, "250 K": 0.658, "300 K": 0.713, "400 K": 0.786, "500 K": 0.828, "600 K": 0.854}}, "dielectric_response": {"method": "Perturbation theory in r²SCAN+rVV10 by our DFT code, on a shifted 2×2×2 mesh, with the ions' part from the harmonic modes at Γ. One soft mode can dominate that part in a cell.", "known_error": "These weren't themselves checked against measurements. In 356 oxide cells both constants were a median 2% above those of a method in VASP, whose static constant erred by about 25% against measured oxides. That one was 1.6 to 1.8 times too high for five of nine films with much La or Zr, and only 0.4 to 0.6 of the four highest measured constants, those of Nb₂O₅, SrTa₂O₆, LaLuO₃ and a bismuth borate.", "electronic_dielectric_constant": 4.04, "static_dielectric_constant": 16.9, "mean_born_charges_e": {"Al": 3.11, "Hf": 5.1, "O": -2.36, "Ta": 5.73}}, "run_times": ["r²SCAN+rVV10 relaxation, perturbation theory with a field and Allen–Feldman sums in our DFT code (103 atoms): 702 s on 16 vCPUs (AMD EPYC)."]}